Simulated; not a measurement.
{"material": "amorphous B₀.₅La₀.₅O₀.₉₁N₀.₃₉ on GaN", "family": "amorphous insulators on GaN and silicon carbide", "design": {"channel": "GaN", "host": "B", "guest": "La", "share": 0.5, "nitrogen": 0.3}, "what": "one periodic stack of amorphous B₀.₅La₀.₅O₀.₉₁N₀.₃₉ and GaN(0001), with two interfaces", "formula": "Ga120La25B25H18N142O51", "method": "Quenched from the melt with the learned potential PET-MAD, and partly relaxed in r²SCAN with the channel's inner planes held. The barriers use this stack's line-up, HSE06 edges for the channel, and dielectric-dependent PBE0 edges for the vibrating glass. The channel is two mirrored halves, whose backs are capped with hydrogen and face each other across a gap.", "check_against_measurements": {"summary": "Barriers for holes were compared with 18 photoemission values from three groups, mostly of simple oxides on GaN. A change of insulator within one group's values was 0.63 eV off, against 1.03 eV for predicting no change, but among the metal oxides alone it was hardly better than predicting no change. Barriers for electrons failed the same check (1.6 eV off, no better than no change), and oxynitrides, the interface's own dipole and the other properties are unchecked.", "properties": {"barrier for holes": {"bar": "missed, with an error in a change of 0.63 eV, where 0.5 was allowed and predicting no change gives 1.03", "least_change_taken_as_resolved": "0.65 eV"}}, "failed": {"barrier for electrons": "an error in a change of 1.63 eV, against a bar of 0.50 and 1.60 for predicting no change"}}, "known_limit": "Against 12 measured cases on GaN and SiC, ten of this method's conduction edges were within about 0.8 eV, as often high as low. MgO's was about 3 eV too low, and that of an oxide of Al and Ti 1.5 eV too high. So a change in the barrier for electrons between insulators was no better than predicting none.", "caveats": ["By our own rule, a cell is partly crystallised if its cations' strongest Bragg peak is over half a perfect crystal's. Glassy ones have 0.15 to 0.4 of it, and some lie between.", "The hybrid's gaps of these glasses can miss those of real films by about 2 eV either way. Silica's is 9.9 eV against a measured 8.9 (Afanas'ev and Stesmans, 2000), and MgO's barriers on GaN are 2.3 eV for holes and 0.1 for electrons, against a measured 1.2 and 2.8 (Supardan and colleagues, 2019)."], "against_photoemission": "This very pair wasn't compared. In the check's La₂O₃ on GaN, the barrier for holes is 0.97 eV below one group's measured value. Nitrogen moves the valence edge, and this design may miss by another amount.", "quench_ps": 13.8, "partly_crystallised": false, "strongest_bragg_peak_of_the_cations": 0.166, "barriers_ev": {"electrons": 2.675, "holes": -0.663}, "r2scan_gap_at_one_k_point_ev": 0.733, "largest_force_left_ev_angstrom": 0.131, "structure_from_learned_potential": {"lattice_angstrom": [[9.567, 5.524, 0.0], [-9.567, 5.524, 0.0], [0.0, 0.0, 47.75]], "sites_fractional": [["Ga", 0.0041, 0.4992, 0.5851], ["Ga", 0.1745, 0.8342, 0.589], ["Ga", 0.9931, 0.9944, 0.5883], ["Ga", 0.1699, 0.3332, 0.5877], ["Ga", 0.3412, 0.6743, 0.585], ["Ga", 0.332, 0.1683, 0.5927], ["Ga", 0.499, 0.4994, 0.5867], ["Ga", 0.6675, 0.8347, 0.585], ["Ga", 0.502, 0.0064, 0.586], ["Ga", 0.6689, 0.3376, 0.5799], ["Ga", 0.847, 0.6619, 0.5898], ["Ga", 0.8364, 0.1647, 0.5865], ["N", 0.171, 0.6679, 0.574], ["N", 0.3349, 0.0062, 0.5757], ["N", 0.1639, 0.1624, 0.5756], ["N", 0.3347, 0.5037, 0.5737], ["N", 0.5034, 0.8389, 0.5719], ["N", 0.4989, 0.3324, 0.574], ["N", 0.6734, 0.6658, 0.5765], ["N", 0.8331, 1.0, 0.572], ["N", 0.6719, 0.1705, 0.5743], ["N", 0.8383, 0.4985, 0.5718], ["N", 0.0067, 0.8337, 0.5758], ["N", 0.0031, 0.3309, 0.5744], ["Ga", 0.1675, 0.6678, 0.5327], ["Ga", 0.3326, 0.0014, 0.5339], ["Ga", 0.1662, 0.1653, 0.5342], ["Ga", 0.3329, 0.5002, 0.5327], ["Ga", 0.5005, 0.8339, 0.5317], ["Ga", 0.4973, 0.3322, 0.5325], ["Ga", 0.6682, 0.6663, 0.5337], ["Ga", 0.8341, 0.0001, 0.5321], ["Ga", 0.6676, 0.1657, 0.5321], ["Ga", 0.835, 0.5016, 0.5314], ["Ga", 0.0011, 0.8337, 0.534], ["Ga", 0.0009, 0.3326, 0.5329], ["N", 0.0, 0.5, 0.5198], ["N", 0.1667, 0.8333, 0.5198], ["N", 0.0, 0.0, 0.5198], ["N", 0.1667, 0.3333, 0.5198], ["N", 0.3333, 0.6667, 0.5198], ["N", 0.3333, 0.1667, 0.5198], ["N", 0.5, 0.5, 0.5198], ["N", 0.6667, 0.8333, 0.5198], ["N", 0.5, 0.0, 0.5198], ["N", 0.6667, 0.3333, 0.5198], ["N", 0.8333, 0.6667, 0.5198], ["N", 0.8333, 0.1667, 0.5198], ["Ga", 0.0, 0.5, 0.4788], ["Ga", 0.1667, 0.8333, 0.4788], ["Ga", 0.0, 0.0, 0.4788], ["Ga", 0.1667, 0.3333, 0.4788], ["Ga", 0.3333, 0.6667, 0.4788], ["Ga", 0.3333, 0.1667, 0.4788], ["Ga", 0.5, 0.5, 0.4788], ["Ga", 0.6667, 0.8333, 0.4788], ["Ga", 0.5, 0.0, 0.4788], ["Ga", 0.6667, 0.3333, 0.4788], ["Ga", 0.8333, 0.6667, 0.4788], ["Ga", 0.8333, 0.1667, 0.4788], ["N", 0.1667, 0.6667, 0.4654], ["N", 0.3333, 1.0, 0.4654], ["N", 0.1667, 0.1667, 0.4654], ["N", 0.3333, 0.5, 0.4654], ["N", 0.5, 0.8333, 0.4654], ["N", 0.5, 0.3333, 0.4654], ["N", 0.6667, 0.6667, 0.4654], ["N", 0.8333, 1.0, 0.4654], ["N", 0.6667, 0.1667, 0.4654], ["N", 0.8333, 0.5, 0.4654], ["N", 0.0, 0.8333, 0.4654], ["N", 1.0, 0.3333, 0.4654], ["Ga", 0.1667, 0.6667, 0.4244], ["Ga", 0.3333, 1.0, 0.4244], ["Ga", 0.1667, 0.1667, 0.4244], ["Ga", 0.3333, 0.5, 0.4244], ["Ga", 0.5, 0.8333, 0.4244], ["Ga", 0.5, 0.3333, 0.4244], ["Ga", 0.6667, 0.6667, 0.4244], ["Ga", 0.8333, 1.0, 0.4244], ["Ga", 0.6667, 0.1667, 0.4244], ["Ga", 0.8333, 0.5, 0.4244], ["Ga", 0.0, 0.8333, 0.4244], ["Ga", 1.0, 0.3333, 0.4244], ["N", 0.0, 0.5, 0.411], ["N", 0.1667, 0.8333, 0.411], ["N", 0.0, 0.0, 0.411], ["N", 0.1667, 0.3333, 0.411], ["N", 0.3333, 0.6667, 0.411], ["N", 0.3333, 0.1667, 0.411], ["N", 0.5, 0.5, 0.411], ["N", 0.6667, 0.8333, 0.411], ["N", 0.5, 0.0, 0.411], ["N", 0.6667, 0.3333, 0.411], ["N", 0.8333, 0.6667, 0.411], ["N", 0.8333, 0.1667, 0.411], ["Ga", 0.0, 0.5, 0.37], ["Ga", 0.1667, 0.8333, 0.37], ["Ga", 0.0, 0.0, 0.37], ["Ga", 0.1667, 0.3333, 0.37], ["Ga", 0.3333, 0.6667, 0.37], ["Ga", 0.3333, 0.1667, 0.37], ["Ga", 0.5, 0.5, 0.37], ["Ga", 0.6667, 0.8333, 0.37], ["Ga", 0.5, 0.0, 0.37], ["Ga", 0.6667, 0.3333, 0.37], ["Ga", 0.8333, 0.6667, 0.37], ["Ga", 0.8333, 0.1667, 0.37], ["N", 0.1667, 0.6667, 0.3566], ["N", 0.3333, 1.0, 0.3566], ["N", 0.1667, 0.1667, 0.3566], ["N", 0.3333, 0.5, 0.3566], ["N", 0.5, 0.8333, 0.3566], ["N", 0.5, 0.3333, 0.3566], ["N", 0.6667, 0.6667, 0.3566], ["N", 0.8333, 1.0, 0.3566], ["N", 0.6667, 0.1667, 0.3566], ["N", 0.8333, 0.5, 0.3566], ["N", 0.0, 0.8333, 0.3566], ["N", 1.0, 0.3333, 0.3566], ["H", 0.3333, 1.0, 0.3353], ["H", 0.1667, 0.1667, 0.3353], ["H", 0.3333, 0.5, 0.3353], ["H", 0.5, 0.8333, 0.3353], ["H", 0.6667, 0.6667, 0.3353], ["H", 0.6667, 0.1667, 0.3353], ["H", 0.8333, 0.5, 0.3353], ["H", 0.0, 0.8333, 0.3353], ["H", 1.0, 0.3333, 0.3353], ["Ga", 0.0028, 0.4938, 0.0012], ["Ga", 0.1723, 0.8277, 0.9959], ["Ga", 0.0048, 0.9959, 0.0101], ["Ga", 0.1626, 0.3271, 0.9994], ["Ga", 0.3315, 0.6593, 0.9971], ["Ga", 0.3369, 0.1646, 0.0025], ["Ga", 0.5012, 0.4989, 0.0024], ["Ga", 0.6697, 0.828, 0.9997], ["Ga", 0.5022, 0.9991, 0.9976], ["Ga", 0.6685, 0.3314, 0.0012], ["Ga", 0.8405, 0.6637, 0.9987], ["Ga", 0.8325, 0.1687, 0.0008], ["N", 0.169, 0.6625, 0.0127], ["N", 0.3356, 0.997, 0.0126], ["N", 0.1712, 0.1655, 0.0144], ["N", 0.332, 0.4943, 0.0129], ["N", 0.5012, 0.8298, 0.0113], ["N", 0.5027, 0.3325, 0.0149], ["N", 0.6717, 0.6634, 0.0131], ["N", 0.8359, 0.9992, 0.0133], ["N", 0.6648, 0.164, 0.0135], ["N", 0.8355, 0.4959, 0.0131], ["N", 0.0058, 0.829, 0.0134], ["N", 0.0002, 0.3288, 0.0158], ["Ga", 0.1676, 0.6663, 0.0537], ["Ga", 0.3336, 0.9984, 0.0538], ["Ga", 0.1697, 0.1698, 0.0559], ["Ga", 0.3326, 0.5, 0.0541], ["Ga", 0.4991, 0.8326, 0.0532], ["Ga", 0.5009, 0.3336, 0.0554], ["Ga", 0.6678, 0.6665, 0.0544], ["Ga", 0.8311, 0.0003, 0.0554], ["Ga", 0.6657, 0.1659, 0.0545], ["Ga", 0.8338, 0.4991, 0.0544], ["Ga", 0.0012, 0.8293, 0.0551], ["Ga", 0.0002, 0.3332, 0.0553], ["N", 0.0, 0.5, 0.0678], ["N", 0.1667, 0.8333, 0.0678], ["N", 0.0, 0.0, 0.0678], ["N", 0.1667, 0.3333, 0.0678], ["N", 0.3333, 0.6667, 0.0678], ["N", 0.3333, 0.1667, 0.0678], ["N", 0.5, 0.5, 0.0678], ["N", 0.6667, 0.8333, 0.0678], ["N", 0.5, 0.0, 0.0678], ["N", 0.6667, 0.3333, 0.0678], ["N", 0.8333, 0.6667, 0.0678], ["N", 0.8333, 0.1667, 0.0678], ["Ga", 0.0, 0.5, 0.1088], ["Ga", 0.1667, 0.8333, 0.1088], ["Ga", 0.0, 0.0, 0.1088], ["Ga", 0.1667, 0.3333, 0.1088], ["Ga", 0.3333, 0.6667, 0.1088], ["Ga", 0.3333, 0.1667, 0.1088], ["Ga", 0.5, 0.5, 0.1088], ["Ga", 0.6667, 0.8333, 0.1088], ["Ga", 0.5, 0.0, 0.1088], ["Ga", 0.6667, 0.3333, 0.1088], ["Ga", 0.8333, 0.6667, 0.1088], ["Ga", 0.8333, 0.1667, 0.1088], ["N", 0.1667, 0.6667, 0.1222], ["N", 0.3333, 1.0, 0.1222], ["N", 0.1667, 0.1667, 0.1222], ["N", 0.3333, 0.5, 0.1222], ["N", 0.5, 0.8333, 0.1222], ["N", 0.5, 0.3333, 0.1222], ["N", 0.6667, 0.6667, 0.1222], ["N", 0.8333, 1.0, 0.1222], ["N", 0.6667, 0.1667, 0.1222], ["N", 0.8333, 0.5, 0.1222], ["N", 0.0, 0.8333, 0.1222], ["N", 1.0, 0.3333, 0.1222], ["Ga", 0.1667, 0.6667, 0.1632], ["Ga", 0.3333, 1.0, 0.1632], ["Ga", 0.1667, 0.1667, 0.1632], ["Ga", 0.3333, 0.5, 0.1632], ["Ga", 0.5, 0.8333, 0.1632], ["Ga", 0.5, 0.3333, 0.1632], ["Ga", 0.6667, 0.6667, 0.1632], ["Ga", 0.8333, 1.0, 0.1632], ["Ga", 0.6667, 0.1667, 0.1632], ["Ga", 0.8333, 0.5, 0.1632], ["Ga", 0.0, 0.8333, 0.1632], ["Ga", 1.0, 0.3333, 0.1632], ["N", 0.0, 0.5, 0.1766], ["N", 0.1667, 0.8333, 0.1766], ["N", 0.0, 0.0, 0.1766], ["N", 0.1667, 0.3333, 0.1766], ["N", 0.3333, 0.6667, 0.1766], ["N", 0.3333, 0.1667, 0.1766], ["N", 0.5, 0.5, 0.1766], ["N", 0.6667, 0.8333, 0.1766], ["N", 0.5, 0.0, 0.1766], ["N", 0.6667, 0.3333, 0.1766], ["N", 0.8333, 0.6667, 0.1766], ["N", 0.8333, 0.1667, 0.1766], ["Ga", 0.0, 0.5, 0.2176], ["Ga", 0.1667, 0.8333, 0.2176], ["Ga", 0.0, 0.0, 0.2176], ["Ga", 0.1667, 0.3333, 0.2176], ["Ga", 0.3333, 0.6667, 0.2176], ["Ga", 0.3333, 0.1667, 0.2176], ["Ga", 0.5, 0.5, 0.2176], ["Ga", 0.6667, 0.8333, 0.2176], ["Ga", 0.5, 0.0, 0.2176], ["Ga", 0.6667, 0.3333, 0.2176], ["Ga", 0.8333, 0.6667, 0.2176], ["Ga", 0.8333, 0.1667, 0.2176], ["N", 0.1667, 0.6667, 0.231], ["N", 0.3333, 1.0, 0.231], ["N", 0.1667, 0.1667, 0.231], ["N", 0.3333, 0.5, 0.231], ["N", 0.5, 0.8333, 0.231], ["N", 0.5, 0.3333, 0.231], ["N", 0.6667, 0.6667, 0.231], ["N", 0.8333, 1.0, 0.231], ["N", 0.6667, 0.1667, 0.231], ["N", 0.8333, 0.5, 0.231], ["N", 0.0, 0.8333, 0.231], ["N", 1.0, 0.3333, 0.231], ["H", 0.3333, 1.0, 0.2523], ["H", 0.1667, 0.1667, 0.2523], ["H", 0.3333, 0.5, 0.2523], ["H", 0.5, 0.8333, 0.2523], ["H", 0.6667, 0.6667, 0.2523], ["H", 0.6667, 0.1667, 0.2523], ["H", 0.8333, 0.5, 0.2523], ["H", 0.0, 0.8333, 0.2523], ["H", 1.0, 0.3333, 0.2523], ["La", 0.8951, 0.8488, 0.7955], ["O", 0.8363, 0.9937, 0.823], ["O", 0.8735, 0.7854, 0.6894], ["La", 0.8027, 0.2126, 0.7566], ["B", 0.9004, 0.5698, 0.755], ["La", 0.9211, 0.5292, 0.8162], ["N", 0.7742, 0.1829, 0.7002], ["N", 0.8361, 0.9844, 0.692], ["B", 0.8451, 0.4117, 0.8829], ["O", 0.1929, 0.9953, 0.7004], ["N", 0.1135, 0.8269, 0.8979], ["O", 0.021, 0.2366, 0.7516], ["B", 0.7004, 0.8056, 0.7497], ["B", 0.5726, 0.9624, 0.7833], ["N", 0.6485, 0.4537, 0.6744], ["N", 0.4844, 0.4301, 0.8902], ["O", 0.597, 0.2478, 0.7145], ["La", 0.4681, 0.8215, 0.7162], ["La", 0.7123, 0.5925, 0.9285], ["N", 0.1084, 0.2882, 0.9613], ["O", 0.5718, 0.9813, 0.7542], ["La", 0.6058, 0.1574, 0.8401], ["O", 0.4176, 0.5501, 0.791], ["N", 0.2605, 0.7202, 0.6683], ["B", 0.8045, 0.9853, 0.6272], ["O", 0.6703, 0.3717, 0.8236], ["O", 0.3406, 0.6357, 0.9589], ["B", 0.9912, 0.3123, 0.9608], ["B", 0.2644, 0.6069, 0.677], ["B", 0.3348, 0.3439, 0.6292], ["O", 0.2087, 0.8163, 0.6269], ["O", 0.8467, 0.1289, 0.6259], ["O", 0.8823, 0.8168, 0.9081], ["La", 0.7607, 0.8835, 0.8718], ["N", 0.8487, 0.1936, 0.9609], ["O", 0.8687, 0.6613, 0.9614], ["B", 0.025, 0.8728, 0.9064], ["B", 0.2825, 0.7671, 0.6398], ["B", 0.7779, 0.8308, 0.6931], ["N", 0.9043, 0.4904, 0.6676], ["O", 0.7012, 0.8322, 0.9616], ["N", 0.192, 0.8238, 0.9577], ["B", 0.8226, 0.1071, 0.813], ["La", 0.0701, 0.7518, 0.6975], ["B", 0.4985, 0.3335, 0.962], ["N", 0.5668, 0.6967, 0.7521], ["N", 0.4762, 0.9739, 0.9012], ["N", 0.5683, 0.6786, 0.9027], ["O", 0.3402, 0.8488, 0.8578], ["La", 0.6815, 0.6577, 0.6478], ["N", 0.6564, 0.8713, 0.6254], ["N", 0.8591, 0.6155, 0.6269], ["O", 0.3106, 0.0345, 0.8047], ["La", 0.6922, 0.1872, 0.926], ["La", 0.393, 0.1678, 0.6793], ["O", 0.1324, 0.0051, 0.773], ["O", 0.374, 0.3629, 0.7043], ["B", 0.7942, 0.0742, 0.6961], ["O", 0.6234, 0.3335, 0.9609], ["O", 0.6588, 0.6256, 0.7923], ["O", 0.0031, 0.7747, 0.8268], ["O", 0.5258, 0.0013, 0.6248], ["La", 0.627, 0.5328, 0.7186], ["La", 0.5188, 0.8218, 0.9335], ["O", 0.4578, 0.4783, 0.6253], ["B", 0.2434, 0.0945, 0.7907], ["La", 0.0037, 0.3184, 0.6601], ["La", 0.0531, 0.07, 0.7265], ["B", 0.5328, 0.5764, 0.8816], ["O", 0.2799, 0.232, 0.7942], ["O", 0.5217, 0.0182, 0.9592], ["O", 0.0974, 0.0262, 0.9155], ["O", 0.2452, 0.7646, 0.7308], ["O", 0.9718, 0.6843, 0.7725], ["O", 0.1808, 0.5144, 0.9015], ["La", 0.1526, 0.3689, 0.7906], ["La", 0.1886, 0.9383, 0.853], ["O", 0.1395, 0.2435, 0.8995], ["La", 0.3812, 0.6843, 0.8323], ["O", 0.9969, 0.486, 0.6235], ["O", 0.7747, 0.2676, 0.8774], ["O", 0.5038, 0.4626, 0.9622], ["O", 0.8176, 0.4553, 0.9079], ["B", 0.5477, 0.6269, 0.7791], ["N", 0.6317, 0.7301, 0.6926], ["N", 0.3415, 0.2185, 0.6307], ["O", 0.5739, 0.9154, 0.8594], ["O", 0.2057, 0.347, 0.6267], ["O", 0.1655, 0.6052, 0.8042], ["O", 0.4552, 0.8522, 0.7951], ["O", 0.0062, 0.4479, 0.9628], ["O", 0.0414, 0.0496, 0.8681], ["B", 0.0963, 0.1104, 0.8929], ["O", 0.3933, 0.7531, 0.625], ["O", 0.5191, 0.0318, 0.6912], ["O", 0.37, 0.2138, 0.963], ["N", 0.6897, 0.0719, 0.7986], ["O", 0.8692, 0.5869, 0.7282], ["O", 0.2508, 0.4306, 0.8372], ["B", 0.2616, 0.3698, 0.6946], ["La", 0.3126, 0.0071, 0.9313], ["La", 0.0793, 0.6298, 0.9266], ["B", 0.772, 0.4635, 0.6732], ["B", 0.9198, 0.5389, 0.6379], ["La", 0.0592, 0.3406, 0.8647], ["O", 0.5571, 0.6161, 0.8531], ["B", 0.4458, 0.3053, 0.8784], ["La", 0.2279, 0.8134, 0.7767], ["O", 0.9018, 0.9436, 0.6239], ["O", 0.8626, 0.442, 0.7668], ["La", 0.2952, 0.4375, 0.9293], ["O", 0.1362, 0.2496, 0.6891], ["O", 0.7727, 0.0184, 0.9111], ["O", 0.9517, 0.4958, 0.8654], ["B", 0.4615, 0.9119, 0.8749], ["B", 0.5323, 0.8835, 0.6269], ["N", 0.2607, 0.4979, 0.6874], ["La", 0.9114, 0.0229, 0.9457], ["B", 0.6263, 0.1555, 0.7023], ["N", 0.4125, 0.1923, 0.8638], ["N", 0.8311, 0.9037, 0.7502], ["La", 0.4816, 0.4107, 0.8228], ["N", 0.9289, 0.2536, 0.8153]]}, "structure_after_r2scan": {"lattice_angstrom": [[9.567, 5.524, 0.0], [-9.567, 5.524, 0.0], [0.0, 0.0, 47.75]], "sites_fractional": [["Ga", 0.001, 0.4993, 0.5865], ["Ga", 0.1715, 0.8347, 0.5887], ["Ga", 0.9907, 0.995, 0.5888], ["Ga", 0.1657, 0.3334, 0.5877], ["Ga", 0.3384, 0.674, 0.5861], ["Ga", 0.3289, 0.1685, 0.5934], ["Ga", 0.496, 0.4992, 0.5872], ["Ga", 0.6653, 0.8348, 0.5858], ["Ga", 0.5003, 0.0073, 0.5866], ["Ga", 0.6689, 0.3409, 0.5819], ["Ga", 0.8419, 0.6602, 0.5907], ["Ga", 0.8344, 0.165, 0.5871], ["N", 0.1684, 0.6671, 0.5742], ["N", 0.3335, 0.0071, 0.5756], ["N", 0.1612, 0.1628, 0.5754], ["N", 0.3322, 0.5042, 0.5736], ["N", 0.5006, 0.8387, 0.5722], ["N", 0.498, 0.3334, 0.5744], ["N", 0.67, 0.6658, 0.5763], ["N", 0.8304, 0.0, 0.572], ["N", 0.67, 0.1721, 0.5746], ["N", 0.8379, 0.4994, 0.5717], ["N", 0.0028, 0.8329, 0.576], ["N", 0.0001, 0.3318, 0.5744], ["Ga", 0.1671, 0.6672, 0.5332], ["Ga", 0.3327, 0.0018, 0.5342], ["Ga", 0.1657, 0.1653, 0.5344], ["Ga", 0.3327, 0.5006, 0.533], ["Ga", 0.5002, 0.8338, 0.5323], ["Ga", 0.4976, 0.3324, 0.5332], ["Ga", 0.6678, 0.6664, 0.5342], ["Ga", 0.8337, 0.0001, 0.5324], ["Ga", 0.6675, 0.1664, 0.5328], ["Ga", 0.8348, 0.5013, 0.5319], ["Ga", 0.0003, 0.8335, 0.5344], ["Ga", 0.0004, 0.333, 0.5333], ["N", 0.0, 0.5, 0.5198], ["N", 0.1667, 0.8333, 0.5198], ["N", 0.0, 0.0, 0.5198], ["N", 0.1667, 0.3333, 0.5198], ["N", 0.3333, 0.6667, 0.5198], ["N", 0.3333, 0.1667, 0.5198], ["N", 0.5, 0.5, 0.5198], ["N", 0.6667, 0.8333, 0.5198], ["N", 0.5, 0.0, 0.5198], ["N", 0.6667, 0.3333, 0.5198], ["N", 0.8333, 0.6667, 0.5198], ["N", 0.8333, 0.1667, 0.5198], ["Ga", 0.0, 0.5, 0.4788], ["Ga", 0.1667, 0.8333, 0.4788], ["Ga", 0.0, 0.0, 0.4788], ["Ga", 0.1667, 0.3333, 0.4788], ["Ga", 0.3333, 0.6667, 0.4788], ["Ga", 0.3333, 0.1667, 0.4788], ["Ga", 0.5, 0.5, 0.4788], ["Ga", 0.6667, 0.8333, 0.4788], ["Ga", 0.5, 0.0, 0.4788], ["Ga", 0.6667, 0.3333, 0.4788], ["Ga", 0.8333, 0.6667, 0.4788], ["Ga", 0.8333, 0.1667, 0.4788], ["N", 0.1667, 0.6667, 0.4654], ["N", 0.3333, 1.0, 0.4654], ["N", 0.1667, 0.1667, 0.4654], ["N", 0.3333, 0.5, 0.4654], ["N", 0.5, 0.8333, 0.4654], ["N", 0.5, 0.3333, 0.4654], ["N", 0.6667, 0.6667, 0.4654], ["N", 0.8333, 1.0, 0.4654], ["N", 0.6667, 0.1667, 0.4654], ["N", 0.8333, 0.5, 0.4654], ["N", 0.0, 0.8333, 0.4654], ["N", 1.0, 0.3333, 0.4654], ["Ga", 0.1667, 0.6667, 0.4244], ["Ga", 0.3333, 1.0, 0.4244], ["Ga", 0.1667, 0.1667, 0.4244], ["Ga", 0.3333, 0.5, 0.4244], ["Ga", 0.5, 0.8333, 0.4244], ["Ga", 0.5, 0.3333, 0.4244], ["Ga", 0.6667, 0.6667, 0.4244], ["Ga", 0.8333, 1.0, 0.4244], ["Ga", 0.6667, 0.1667, 0.4244], ["Ga", 0.8333, 0.5, 0.4244], ["Ga", 0.0, 0.8333, 0.4244], ["Ga", 1.0, 0.3333, 0.4244], ["N", 0.0, 0.5, 0.411], ["N", 0.1667, 0.8333, 0.411], ["N", 0.0, 0.0, 0.411], ["N", 0.1667, 0.3333, 0.411], ["N", 0.3333, 0.6667, 0.411], ["N", 0.3333, 0.1667, 0.411], ["N", 0.5, 0.5, 0.411], ["N", 0.6667, 0.8333, 0.411], ["N", 0.5, 0.0, 0.411], ["N", 0.6667, 0.3333, 0.411], ["N", 0.8333, 0.6667, 0.411], ["N", 0.8333, 0.1667, 0.411], ["Ga", 0.0, 0.5, 0.37], ["Ga", 0.1667, 0.8333, 0.37], ["Ga", 0.0, 0.0, 0.37], ["Ga", 0.1667, 0.3333, 0.37], ["Ga", 0.3333, 0.6667, 0.37], ["Ga", 0.3333, 0.1667, 0.37], ["Ga", 0.5, 0.5, 0.37], ["Ga", 0.6667, 0.8333, 0.37], ["Ga", 0.5, 0.0, 0.37], ["Ga", 0.6667, 0.3333, 0.37], ["Ga", 0.8333, 0.6667, 0.37], ["Ga", 0.8333, 0.1667, 0.37], ["N", 0.1667, 0.6667, 0.3566], ["N", 0.3333, 1.0, 0.3566], ["N", 0.1667, 0.1667, 0.3566], ["N", 0.3333, 0.5, 0.3566], ["N", 0.5, 0.8333, 0.3566], ["N", 0.5, 0.3333, 0.3566], ["N", 0.6667, 0.6667, 0.3566], ["N", 0.8333, 1.0, 0.3566], ["N", 0.6667, 0.1667, 0.3566], ["N", 0.8333, 0.5, 0.3566], ["N", 0.0, 0.8333, 0.3566], ["N", 1.0, 0.3333, 0.3566], ["H", 0.3333, 1.0, 0.3353], ["H", 0.1667, 0.1667, 0.3353], ["H", 0.3333, 0.5, 0.3353], ["H", 0.5, 0.8333, 0.3353], ["H", 0.6667, 0.6667, 0.3353], ["H", 0.6667, 0.1667, 0.3353], ["H", 0.8333, 0.5, 0.3353], ["H", 0.0, 0.8333, 0.3353], ["H", 1.0, 0.3333, 0.3353], ["Ga", 0.0024, 0.4979, 0.0005], ["Ga", 0.1699, 0.8291, 0.995], ["Ga", 0.0018, 0.998, 0.0089], ["Ga", 0.1593, 0.3285, 0.9988], ["Ga", 0.3299, 0.661, 0.9978], ["Ga", 0.3345, 0.1658, 0.0024], ["Ga", 0.497, 0.5002, 0.0017], ["Ga", 0.6651, 0.8292, 0.999], ["Ga", 0.4996, 0.0023, 0.998], ["Ga", 0.6658, 0.3334, 0.0002], ["Ga", 0.8362, 0.6649, 0.9976], ["Ga", 0.8297, 0.1735, 0.0002], ["N", 0.1675, 0.6653, 0.0129], ["N", 0.332, 0.998, 0.0129], ["N", 0.1687, 0.1671, 0.0143], ["N", 0.329, 0.4946, 0.0133], ["N", 0.4992, 0.8326, 0.012], ["N", 0.5007, 0.3346, 0.0149], ["N", 0.668, 0.6647, 0.0128], ["N", 0.8331, 0.0017, 0.0127], ["N", 0.6625, 0.1671, 0.0139], ["N", 0.8338, 0.4982, 0.0126], ["N", 0.0018, 0.8301, 0.013], ["N", 0.9981, 0.3321, 0.0157], ["Ga", 0.1673, 0.6667, 0.0534], ["Ga", 0.333, 0.9984, 0.0536], ["Ga", 0.1692, 0.1697, 0.0554], ["Ga", 0.3322, 0.4998, 0.0539], ["Ga", 0.4989, 0.8331, 0.0531], ["Ga", 0.5009, 0.334, 0.055], ["Ga", 0.6674, 0.6665, 0.0538], ["Ga", 0.8308, 0.0006, 0.0547], ["Ga", 0.6654, 0.1666, 0.0542], ["Ga", 0.8336, 0.4993, 0.0537], ["Ga", 0.0008, 0.8296, 0.0544], ["Ga", 0.0, 0.3337, 0.0549], ["N", 0.0, 0.5, 0.0678], ["N", 0.1667, 0.8333, 0.0678], ["N", 0.0, 0.0, 0.0678], ["N", 0.1667, 0.3333, 0.0678], ["N", 0.3333, 0.6667, 0.0678], ["N", 0.3333, 0.1667, 0.0678], ["N", 0.5, 0.5, 0.0678], ["N", 0.6667, 0.8333, 0.0678], ["N", 0.5, 0.0, 0.0678], ["N", 0.6667, 0.3333, 0.0678], ["N", 0.8333, 0.6667, 0.0678], ["N", 0.8333, 0.1667, 0.0678], ["Ga", 0.0, 0.5, 0.1088], ["Ga", 0.1667, 0.8333, 0.1088], ["Ga", 0.0, 0.0, 0.1088], ["Ga", 0.1667, 0.3333, 0.1088], ["Ga", 0.3333, 0.6667, 0.1088], ["Ga", 0.3333, 0.1667, 0.1088], ["Ga", 0.5, 0.5, 0.1088], ["Ga", 0.6667, 0.8333, 0.1088], ["Ga", 0.5, 0.0, 0.1088], ["Ga", 0.6667, 0.3333, 0.1088], ["Ga", 0.8333, 0.6667, 0.1088], ["Ga", 0.8333, 0.1667, 0.1088], ["N", 0.1667, 0.6667, 0.1222], ["N", 0.3333, 1.0, 0.1222], ["N", 0.1667, 0.1667, 0.1222], ["N", 0.3333, 0.5, 0.1222], ["N", 0.5, 0.8333, 0.1222], ["N", 0.5, 0.3333, 0.1222], ["N", 0.6667, 0.6667, 0.1222], ["N", 0.8333, 1.0, 0.1222], ["N", 0.6667, 0.1667, 0.1222], ["N", 0.8333, 0.5, 0.1222], ["N", 0.0, 0.8333, 0.1222], ["N", 1.0, 0.3333, 0.1222], ["Ga", 0.1667, 0.6667, 0.1632], ["Ga", 0.3333, 1.0, 0.1632], ["Ga", 0.1667, 0.1667, 0.1632], ["Ga", 0.3333, 0.5, 0.1632], ["Ga", 0.5, 0.8333, 0.1632], ["Ga", 0.5, 0.3333, 0.1632], ["Ga", 0.6667, 0.6667, 0.1632], ["Ga", 0.8333, 1.0, 0.1632], ["Ga", 0.6667, 0.1667, 0.1632], ["Ga", 0.8333, 0.5, 0.1632], ["Ga", 0.0, 0.8333, 0.1632], ["Ga", 1.0, 0.3333, 0.1632], ["N", 0.0, 0.5, 0.1766], ["N", 0.1667, 0.8333, 0.1766], ["N", 0.0, 0.0, 0.1766], ["N", 0.1667, 0.3333, 0.1766], ["N", 0.3333, 0.6667, 0.1766], ["N", 0.3333, 0.1667, 0.1766], ["N", 0.5, 0.5, 0.1766], ["N", 0.6667, 0.8333, 0.1766], ["N", 0.5, 0.0, 0.1766], ["N", 0.6667, 0.3333, 0.1766], ["N", 0.8333, 0.6667, 0.1766], ["N", 0.8333, 0.1667, 0.1766], ["Ga", 0.0, 0.5, 0.2176], ["Ga", 0.1667, 0.8333, 0.2176], ["Ga", 0.0, 0.0, 0.2176], ["Ga", 0.1667, 0.3333, 0.2176], ["Ga", 0.3333, 0.6667, 0.2176], ["Ga", 0.3333, 0.1667, 0.2176], ["Ga", 0.5, 0.5, 0.2176], ["Ga", 0.6667, 0.8333, 0.2176], ["Ga", 0.5, 0.0, 0.2176], ["Ga", 0.6667, 0.3333, 0.2176], ["Ga", 0.8333, 0.6667, 0.2176], ["Ga", 0.8333, 0.1667, 0.2176], ["N", 0.1667, 0.6667, 0.231], ["N", 0.3333, 1.0, 0.231], ["N", 0.1667, 0.1667, 0.231], ["N", 0.3333, 0.5, 0.231], ["N", 0.5, 0.8333, 0.231], ["N", 0.5, 0.3333, 0.231], ["N", 0.6667, 0.6667, 0.231], ["N", 0.8333, 1.0, 0.231], ["N", 0.6667, 0.1667, 0.231], ["N", 0.8333, 0.5, 0.231], ["N", 0.0, 0.8333, 0.231], ["N", 1.0, 0.3333, 0.231], ["H", 0.3333, 1.0, 0.2523], ["H", 0.1667, 0.1667, 0.2523], ["H", 0.3333, 0.5, 0.2523], ["H", 0.5, 0.8333, 0.2523], ["H", 0.6667, 0.6667, 0.2523], ["H", 0.6667, 0.1667, 0.2523], ["H", 0.8333, 0.5, 0.2523], ["H", 0.0, 0.8333, 0.2523], ["H", 1.0, 0.3333, 0.2523], ["La", 0.8682, 0.8692, 0.7943], ["O", 0.811, 0.0145, 0.822], ["O", 0.8695, 0.8031, 0.6837], ["La", 0.7809, 0.2405, 0.7556], ["B", 0.8996, 0.6048, 0.755], ["La", 0.8951, 0.5548, 0.8165], ["N", 0.7404, 0.1705, 0.7023], ["N", 0.8344, 0.0056, 0.6867], ["B", 0.8128, 0.4167, 0.8813], ["O", 0.1767, 0.0151, 0.7039], ["N", 0.0928, 0.8397, 0.8972], ["O", 0.0083, 0.2714, 0.7486], ["B", 0.6757, 0.8381, 0.7485], ["B", 0.5477, 0.9922, 0.7842], ["N", 0.6273, 0.4536, 0.6784], ["N", 0.4621, 0.4488, 0.8883], ["O", 0.6072, 0.2708, 0.7229], ["La", 0.4489, 0.8511, 0.7162], ["La", 0.6892, 0.6061, 0.9272], ["N", 0.0991, 0.2898, 0.9615], ["O", 0.5311, 0.9994, 0.7554], ["La", 0.5638, 0.1661, 0.8377], ["O", 0.4001, 0.5893, 0.7917], ["N", 0.2576, 0.74, 0.6689], ["B", 0.8014, 0.9864, 0.6279], ["O", 0.6418, 0.389, 0.8227], ["O", 0.3444, 0.6388, 0.9605], ["B", 0.9866, 0.3212, 0.9607], ["B", 0.2497, 0.6206, 0.6778], ["B", 0.323, 0.3449, 0.6287], ["O", 0.2025, 0.8213, 0.6263], ["O", 0.8421, 0.1296, 0.6258], ["O", 0.863, 0.8312, 0.9075], ["La", 0.7385, 0.8977, 0.87], ["N", 0.841, 0.2088, 0.9611], ["O", 0.8502, 0.6602, 0.9602], ["B", 0.005, 0.8878, 0.905], ["B", 0.2775, 0.7757, 0.64], ["B", 0.7776, 0.8517, 0.6895], ["N", 0.8712, 0.4665, 0.6675], ["O", 0.6885, 0.8345, 0.961], ["N", 0.1798, 0.8232, 0.9568], ["B", 0.8035, 0.1313, 0.8115], ["La", 0.0614, 0.7774, 0.6969], ["B", 0.4887, 0.334, 0.9618], ["N", 0.5408, 0.7319, 0.7511], ["N", 0.462, 0.992, 0.9028], ["N", 0.5487, 0.693, 0.9023], ["O", 0.3288, 0.8932, 0.858], ["La", 0.6665, 0.6548, 0.6496], ["N", 0.6525, 0.8718, 0.6257], ["N", 0.8341, 0.5968, 0.6271], ["O", 0.2931, 0.0736, 0.8048], ["La", 0.6761, 0.1937, 0.9248], ["La", 0.3718, 0.1974, 0.683], ["O", 0.1069, 0.0331, 0.7746], ["O", 0.3674, 0.3983, 0.7087], ["B", 0.7722, 0.0748, 0.6949], ["O", 0.6142, 0.3358, 0.9613], ["O", 0.6314, 0.6324, 0.7858], ["O", 0.9558, 0.7915, 0.8286], ["O", 0.5226, 0.0019, 0.6251], ["La", 0.6218, 0.5658, 0.7223], ["La", 0.4993, 0.8309, 0.9335], ["O", 0.4466, 0.4789, 0.6251], ["B", 0.223, 0.1293, 0.7904], ["La", 0.987, 0.3122, 0.6625], ["La", 0.0361, 0.0976, 0.7285], ["B", 0.5128, 0.5955, 0.8801], ["O", 0.2609, 0.268, 0.7914], ["O", 0.5143, 0.0257, 0.9601], ["O", 0.0797, 0.0418, 0.9131], ["O", 0.2284, 0.786, 0.7312], ["O", 0.9599, 0.7195, 0.7728], ["O", 0.1618, 0.5351, 0.9016], ["La", 0.1319, 0.4063, 0.788], ["La", 0.1596, 0.9572, 0.8519], ["O", 0.1042, 0.2567, 0.8994], ["La", 0.3556, 0.7095, 0.8332], ["O", 0.9853, 0.4807, 0.6247], ["O", 0.7418, 0.2745, 0.8754], ["O", 0.4902, 0.4609, 0.9619], ["O", 0.7855, 0.4606, 0.9066], ["B", 0.523, 0.653, 0.7769], ["N", 0.632, 0.7483, 0.6921], ["N", 0.3318, 0.2209, 0.6307], ["O", 0.5531, 0.9328, 0.8604], ["O", 0.1954, 0.3479, 0.6263], ["O", 0.1481, 0.6476, 0.8058], ["O", 0.4345, 0.8938, 0.7993], ["O", 0.0116, 0.4608, 0.9623], ["O", 0.0137, 0.0679, 0.8669], ["B", 0.0699, 0.1269, 0.8918], ["O", 0.3863, 0.755, 0.6254], ["O", 0.4895, 0.0708, 0.6927], ["O", 0.3619, 0.2122, 0.9633], ["N", 0.672, 0.1016, 0.7974], ["O", 0.8667, 0.6208, 0.7282], ["O", 0.2249, 0.4544, 0.8359], ["B", 0.2533, 0.3922, 0.6964], ["La", 0.2898, 0.0107, 0.9299], ["La", 0.0439, 0.6339, 0.9242], ["B", 0.746, 0.454, 0.6753], ["B", 0.8963, 0.5214, 0.6387], ["La", 0.0303, 0.3489, 0.8615], ["O", 0.5375, 0.641, 0.852], ["B", 0.4179, 0.3214, 0.8769], ["La", 0.2166, 0.8498, 0.7767], ["O", 0.8985, 0.945, 0.6236], ["O", 0.8713, 0.4792, 0.7665], ["La", 0.2756, 0.4529, 0.9269], ["O", 0.1436, 0.2634, 0.6881], ["O", 0.7544, 0.0312, 0.9104], ["O", 0.9234, 0.504, 0.8647], ["B", 0.4461, 0.938, 0.8756], ["B", 0.5285, 0.8839, 0.6273], ["N", 0.2332, 0.5078, 0.6892], ["La", 0.8933, 0.0319, 0.9439], ["B", 0.6085, 0.1749, 0.7058], ["N", 0.3767, 0.2037, 0.8634], ["N", 0.8073, 0.9337, 0.7488], ["La", 0.4576, 0.4346, 0.8213], ["N", 0.916, 0.2759, 0.8134]]}, "definitions": "The barrier for holes is the channel's valence edge less the insulator's, and that for electrons is the insulator's conduction edge less the channel's. By our own rule, the glass's valence edge passes over one filled level for every 20 anions, which in oxides usually puts it 0.2 to 0.7 eV under the highest, and with nitrogen can put it further. Its conduction edge passes over up to as many empty levels that are spread over fewer than ten atoms.", "run_times": ["r²SCAN and HSE06 on the channel's crystal (4 atoms): 11 s on 16 vCPUs (Intel Xeon).", "melt, quench and vibrations of the glass with PET-MAD, 6 runs (106 atoms): 2,447 to 2,637 s each on 4 vCPUs (AMD EPYC).", "r²SCAN relaxation of the glass in the DFT code, 6 runs (106 atoms): 281 to 1,489 s each on 16 vCPUs (AMD EPYC, Intel Xeon).", "levels of the glass in the DFT code, once with HSE06 and twice with dielectric-dependent PBE0, 6 runs (106 atoms): 204 to 820 s each on 16 vCPUs (AMD EPYC, Intel Xeon).", "melt and quench of the insulator on the channel with PET-MAD, 10 runs (291 atoms): 855 to 1,903 s each on 16 vCPUs (AMD EPYC, Intel Xeon).", "r²SCAN relaxation of the stack in the DFT code, 10 runs (381 atoms): 616 to 1,017 s each on 16 vCPUs (AMD EPYC, Intel Xeon)."]}